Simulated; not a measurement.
{"formula": "ZrH2I2Br2", "space_group": "C2/m", "property": "relaxed structure and formation energy", "method": {"name": "r²SCAN+rVV10", "program": "dft", "known_error": "On molecular and organic crystals with hydrogen in our tests, none with a Hubbard U, it put 14 formation energies 0.1 eV per atom below their measured enthalpies, and made volumes 5% too small, on average. Its competing phases and elements may have used any of our builds. Put on one zero, their energies agreed within 0.13 meV per atom in nine of ten, but about one magnetic run in fifty ended in another state."}, "notes": ["A learned potential took the relaxation's first steps, and DFT finished it. No distortion of lower symmetry was looked for, except any that an order of spins or orbitals brings, so the crystal may be unstable against one.", "The values with spin–orbit coupling rest on a further run, with no atom moved. All the others leave it out.", "The hull is built from a list of measured and predicted phases of these elements, in the same method. Most of those were relaxed by a learned potential and then loosely by DFT, which in a few left the potential's cell as it was.", "In our tests the cohesive energies of 22 transition metals missed by 0.4 eV per atom on average, and a compound carries its elements' errors in proportion.", "The formation energy leaves out zero-point energy, which matters with so much hydrogen.", "Our list of phases has no other structure of this formula, so none was compared.", "The gap of a halide in r²SCAN+rVV10 is typically 25 to 35% too narrow, by our tests.", "With spin–orbit coupling a gap in r²SCAN+rVV10 is usually too narrow, so it needn't be nearer the real one than the gap without."], "structure": {"cell": {"a": 13.634, "b": 4.095, "c": 9.535, "beta": 131.55}, "sites": [["Zr", "2a", 0, 0, 0], ["H", "4i", 0.0349, 0, 0.5215], ["I", "4i", 0.432, 0, 0.142], ["Br", "4i", 0.2341, 0, 0.3113]], "relaxed_in": "r²SCAN+rVV10", "before_relaxation": {"source": "a calculated one from the Alexandria database", "space_group": "C2/m", "cell": {"a": 14.34, "b": 4.152, "c": 10.17, "beta": 131.59}, "sites": [["Zr", "2a", 0, 0, 0], ["H", "4i", 0.0339, 0, 0.522], ["I", "4i", 0.4365, 0, 0.135], ["Br", "4i", 0.2244, 0, 0.2928]]}}, "values": {"formation_energy_eV_per_atom": -0.898, "energy_above_hull_meV_per_atom": 47, "cohesive_energy_eV_per_atom": 3.26, "band_gap_eV": 1.34, "gap_is_direct": true, "least_direct_gap_eV": 1.34, "density_g_per_cm3": 4.23, "volume_Å3_per_atom": 28.46, "magnetic_order": "none", "formation_energy_with_spin_orbit_eV_per_atom": -0.891, "band_gap_with_spin_orbit_eV": 1.17, "least_direct_gap_with_spin_orbit_eV": 1.27, "dimensions_of_bonding": 1, "is_polar": false, "nearest_neighbours_Å": {"H–H": 0.75, "Zr–Br": 2.54, "Zr–I": 2.92}, "neighbours": {"Zr": "2 Br at 2.54 Å (180° apart) and 4 I at 2.92 Å [ZrBr₂I₄ octahedron]", "H": "1 H at 0.75 Å", "I": "2 Zr at 2.92 Å (89° apart)", "Br": "1 Zr at 2.54 Å"}, "lowest_mixture_of_other_formulas": [{"formula": "ZrBr4", "space_group": "P2/c", "share_of_atoms": 0.357, "formation_energy_eV_per_atom": -1.582, "structure_is_by_analogy": true}, {"formula": "ZrI4", "space_group": "P2/c", "share_of_atoms": 0.357, "formation_energy_eV_per_atom": -1.061, "structure_is_from": "the Materials Project"}, {"formula": "H2", "space_group": "I4/mmm", "share_of_atoms": 0.286, "formation_energy_eV_per_atom": -0.004, "structure_is_from": "the Materials Project"}], "energy_above_that_mixture_meV_per_atom": 47}, "notes_on_the_results": {"notes": ["Through its 4 I and 2 Br, Zr shares edges with 2 Zr.", "The strongest bonds, judged by their lengths, form chains and separate H₂ groups, and the shortest contact between those is H–Br at 3.16 Å. Between atoms other than H it is Br–Br at 3.91 Å.", "The formation energy is relative to ω-Zr (lower in r²SCAN+rVV10 than its usual form), H₂ molecules, solid I₂ and solid Br₂.", "No moments survive from a start with parallel spins.", "The band gap is direct, at the zone-boundary point k = (1, 0, 0). The valence bands are as high at a point near k = (0.82, 0, −0.8), to within 0.01 eV. The conduction bands are as low at the zone-boundary point k = (1, 0, −0.5), to within 0.01 eV. Here k is in the reciprocal axes of the conventional cell."]}, "run_times": {"relaxation_and_ground_state": ["The learned potential PET-MAD, first guess at the structure, which DFT may not use (7 atoms): 7 s on 4 vCPUs (AMD EPYC).", "r²SCAN+rVV10 single point, 2 runs (7 atoms): 7 s (30 k-points) and 13 s (48 k-points, spin-polarised) on 4 vCPUs (Intel Xeon).", "r²SCAN+rVV10 relaxation (7 atoms, 48 k-points, 9 steps): 25 s on 4 vCPUs (Intel Xeon).", "r²SCAN+rVV10 relaxation (7 atoms, 192 k-points, 6 steps): 14 s on 16 vCPUs (Intel Xeon).", "r²SCAN+rVV10 single point with band energies (7 atoms, 48 k-points, bands at 106 k-points): 13 s on 16 vCPUs (Intel Xeon).", "r²SCAN+rVV10 single point with band energies (7 atoms, 48 k-points, bands at 29 k-points): 12 s on 4 vCPUs (Intel Xeon).", "r²SCAN+rVV10+SOC single point with band energies, 2 runs (7 atoms, 30 k-points): 7 s (bands at 11 k-points) and 12 s (with a search for the band edges over many further k-points) on 16 vCPUs (Intel Xeon).", "Together these used 17 vCPU-minutes."]}}